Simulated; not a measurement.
{"formula": "La2Co3", "space_group": "Cmce", "property": "orbital make-up of the electronic states", "method": {"name": "r²SCAN, with Löwdin's projections of the states", "program": "our DFT code", "known_error": "In our tests on 61 crystals, our DFT code and VASP agreed within 0.05 eV on a centre and 1 point on a share nine times in ten, but another choice of orbitals often changes a share by 10 to 60% of itself, and typically moves a centre by 0.1 eV, or by 0.3 for an early metal's d and 0.7 for a metal's p."}, "notes": ["Our DFT code projects the states on free atoms' orbitals, made orthogonal by Löwdin's method, and our own script averages over energy, so counts and shares are approximate.", "A shell's centre is the mean energy of the middle 80% of its filled states, over all its element's atoms, and its marks are the means around their 10% and 90% points. Its count includes its share of the bonds, so a formally empty shell has one too.", "Energies are from the Fermi level, and states are counted down to −12 eV, or −17 for La 5d. A shell may have gaps between its marks, so its centre is a mean and needn't be a level. Weight in a distant band can pull a mark far out, and the centre too.", "Densities of states are of both spins, and are converged to about 5%, except beside narrow peaks and in dips. Those at the Fermi level are averaged over about 0.1 eV, so beside a steep edge they take in its tail.", "The rest of the states lies in shells that aren't named, such as most elements' outer s, or in no orbital, as between the atoms. Most metals' empty p shells aren't projected on, so their neighbours' counts and shares take in part of that weight.", "The d shell of La is wide enough to take in part of the neighbours' states, so its weight in the filled states and at the Fermi level can be too high.", "The f shell of La is empty in the free atom, so its count is mixed in from other states, and its weight in the filled states and at the Fermi level depends much on the projection.", "The remaining notes are on the crystal's structure and ground state.", "r²SCAN puts the magnetic metals Cr, Fe and Co too low in energy beside many of their compounds, so one that has been made can seem unstable, most of all where that element is among its competing phases.", "r²SCAN can give a metal moments that are too large, or that the real one lacks, and can choose the wrong order."], "structure": {"cell": {"a": 4.804, "b": 10.465, "c": 7.947}, "sites": [["La", "8f", 0, 0.1569, 0.4118], ["Co", "4a", 0, 0, 0], ["Co", "8e", 0.25, 0.4317, 0.25]], "relaxed_in": "r²SCAN", "starting_structure": "a measured one from the Crystallography Open Database"}, "values": {"filled_shells": {"La 5d": {"electrons_per_atom": 2.5, "centre_eV": -2.18, "lower_mark_eV": -4.3, "upper_mark_eV": -0.5}, "La 4f": {"electrons_per_atom": 0.2, "centre_eV": -1.63, "lower_mark_eV": -3.4, "upper_mark_eV": -0.3}, "Co 3d": {"electrons_per_atom": 7.8, "centre_eV": -2.43, "lower_mark_eV": -3.9, "upper_mark_eV": -1.1}}, "states_at_the_fermi_level_per_eV_per_atom": 0.69, "mean_states_per_eV_per_atom_in_ranges_from_the_fermi_level": {"−1.5 to 0 eV": 0.93, "−0.3 to 0 eV": 0.63, "0 to 0.3 eV": 0.89, "0 to 1.5 eV": 1.25}, "shares_at_the_fermi_level_percent": {"Co 3d": 40, "La 5d": 38, "La 4f": 5, "the rest": 17}, "states_at_the_fermi_level_per_eV_per_atom_of_its_element": {"La 5d": 0.66, "La 4f": 0.086, "Co 3d": 0.46}}, "ground_state": {"method": "r²SCAN", "program": "our DFT code", "energy_above_hull_meV_per_atom": 37, "magnetic_order": "antiferromagnetic"}, "notes_on_the_results": {"notes": ["Within 1.5 eV of the Fermi level the density of states, per eV and atom and averaged over about 0.1 eV, is highest (1.68) at the lower end of that range. Within 1.5 eV of the Fermi level it is lowest (0.42) at −0.40 eV."]}, "run_times": {"this_property": ["Our DFT code, r²SCAN single point with density of states (20 atoms, 160 k-points, 882-point k-mesh for the density of states, spin-polarised): 4.3 min on 16 vCPUs (AMD EPYC)."]}}